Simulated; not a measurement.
{"formula": "SrAgPoF", "space_group": "P4/nmm", "property": "electric field gradients and quadrupole couplings", "method": {"name": "r²SCAN", "program": "dft", "known_error": "In our tests on 74 crystals, 83 quadrupole couplings of various elements lay typically 10% from the measured ones, and within 25% four times in five, though small ones can be far off."}, "notes": ["The gradients are for atoms at rest. Vzz is the tensor's principal value of largest size. A coupling is the size of eQVzz/h, for the isotope's tabulated quadrupole moment Q (Stone, IAEA, INDC(NDS)-0833, 2021).", "Spin–orbit coupling is left out, which can move the gradients at and beside Po. In our tests it moved some heavy elements' by next to nothing, and Bi's in Bi₂Se₃ by over half.", "We haven't compared a gradient at Po with measurement, so the known error doesn't cover it.", "The remaining notes are on the crystal's structure and ground state.", "Nearly all the compounds of Po from which the hull is built are copies of like elements' compounds, so a missing competing phase is likelier than usual.", "The ground state's two gaps alone don't show whether spin–orbit coupling has inverted the bands.", "Without spin–orbit coupling, the gap in r²SCAN of a compound of Pb, Bi or Po can be far wider than the real one, as it is in PbTe and Bi₂Te₃.", "With spin–orbit coupling a gap in r²SCAN is usually too narrow, unless the bands are inverted, so it needn't be nearer the real one than the gap without."], "structure": {"origin_choice": 2, "cell": {"a": 4.394, "c": 9.935}, "sites": [["Sr", "2c", 0.25, 0.25, 0.3714], ["Ag", "2a", 0.75, 0.25, 0], ["Po", "2c", 0.25, 0.25, 0.7977], ["F", "2b", 0.75, 0.25, 0.5]], "relaxed_in": "r²SCAN", "starting_structure": "a calculated one, made by putting other elements into a structure from the Materials Project or the Crystallography Open Database, with its cell estimated from like compounds, by learned potentials and a fit to DFT's volumes"}, "values": {"sites": {"Sr": {"Vzz_1e21_V_per_m2": 3.74, "asymmetry": 0.0, "Vzz_axis": "along c", "isotope": "87Sr", "quadrupole_coupling_size_MHz": 27.6, "highest_NQR_line_MHz": 4.6}, "Ag": {"Vzz_1e21_V_per_m2": -1.87, "asymmetry": 0.0}, "Po": {"Vzz_1e21_V_per_m2": 33.3, "asymmetry": 0.0}, "F": {"Vzz_1e21_V_per_m2": -1.01, "asymmetry": 0.0}}}, "ground_state": {"method": "r²SCAN", "program": "dft", "energy_above_hull_meV_per_atom": 15, "magnetic_order": "none"}, "run_times": {"this_property": ["r²SCAN single point with electric field gradients (8 atoms, 196 k-points): 18 s on 4 vCPUs (Intel Xeon)."]}}